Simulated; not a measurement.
{"formula": "GaN", "space_group": "P6_3mc", "property": "point defect", "of": {"defect": "F on N's site"}, "method": {"name": "HSE06 supercell at one k-point, with the atoms relaxed from where r²SCAN left them after a search in PBEsol, and corrected for its size, with r²SCAN's changes of energy in a larger supercell of 140 atoms", "program": "VASP 6.6.1, with our DFT code for the band gap and the permittivities, and pydefect 0.10.1 for the correction", "known_error": "This sort of defect wasn't checked systematically, but donors' levels deeper than 0.1 eV were 0.3 eV from measured ones on average, and anion vacancies' 0.5 eV; those tests had no larger supercell and no relaxation in the hybrid. This method failed a later check on impurities of many sorts, though it would have passed without the cases in Ge. It missed 11 of 52 measured levels, and we allowed at most a fifth. With each missed one put at a band edge, it was off by 17% of the gap on average, and a guess of mid-gap by 24%. That leaves out 54 more, which it hadn't settled or hadn't been run for. Of the 33 in hosts other than Ge it missed 2, and was off by 9%, against that guess's 24%."}, "notes": ["Charges from +2 to 0 were calculated, in a supercell of 72 atoms whose images lie 9.5 Å apart. There, at one mean-value k-point, away from Γ, VASP relaxed eleven defect structures with PBEsol, and then, with r²SCAN, the best at each charge that the defect held. A relaxation stops, often at its first step in the second functional, once it is predicted to gain under 4 meV more in the first or 8 meV in the second, and that gain is counted. One that runs out of steps may have up to 50 meV left. The size correction (after Kumagai and Oba) uses a static permittivity of 9.6 to 10.6 by axis.", "Only the nearest neighbours are listed, so longer bonds may be left out.", "The remaining notes are on the crystal's structure and ground state.", "The gap in r²SCAN is typically 20 to 30% too narrow, by our tests."], "caution": "Some of these results are doubtful; see the notes after them.", "values": {"host_band_gap_eV": 3.2, "stable_charges": null, "transition_levels": [{"charges": "+2/0", "above_valence_band_eV": null, "below_conduction_band_eV": null}]}, "structure": {"cell": {"a": 3.183, "c": 5.183}, "sites": [["Ga", "2b", "1/3", "2/3", 0], ["N", "2b", "1/3", "2/3", 0.3768]], "relaxed_in": "r²SCAN", "starting_structure": "a calculated one from the Materials Project"}, "ground_state": {"method": "r²SCAN", "program": "our DFT code", "energy_above_hull_meV_per_atom": 0, "magnetic_order": "none"}, "notes_on_the_results": {"notes": ["VASP then relaxed the perfect cell and four of the defect's structures in HSE06, on the same lattice. The perfect cell's atoms hardly moved. The valence-band top is the perfect cell's highest level, moved by r²SCAN's step from its k-point to the true top, and the gap of 3.2 eV is HSE06's by our DFT code.", "With r²SCAN, VASP also relaxed the states that are stable or nearly so in a larger supercell, of 140 atoms whose images lie 12.2 Å apart, and corrected them likewise. That changed their energies by −0.05 eV at +2, +0.09 eV at +1 and +0.15 eV at 0. HSE06 wasn't run in that cell, and its energies at those charges are given the same changes.", "As the Fermi level rises through the gap, the defect's charge seems to go from +2 to 0. (+2/0) isn't settled: at a charge of +1, the study in r²SCAN, with self-interaction taken out, traps its electron, and the hybrid binds it less than that study does, and by under 0.6 eV if at all, starting from a structure from that study. Whatever that state's energy, the charges +2 and 0 cross 2.78 eV above the valence-band top and 0.42 eV below the conduction-band bottom. The charge of 0 may not be stable at all, since the state at a charge of +1 may lie lower. No negative state was found to be stable in the gap.", "Counting from the valence-band top, the study from r²SCAN's energies, in the same gap, has (+2/0) at 2.65 eV.", "At a charge of +2, it has 4 Ga at 2.19 to 2.27 Å, where N had 4 Ga at 1.95 Å. At a charge of 0, it has 3 Ga at 1.93 to 2.12 Å, where N had 4 Ga at 1.95 Å, and lies 1.1 Å off the site.", "The defect's own relaxation in HSE06 gained 0.01 eV at +2 and 0.01 eV at 0.", "No run was made at a negative charge, since the search stops where PBEsol shows no level of the defect's own for more electrons, so such a state isn't ruled out.", "These further numbers aren't settled. A state at a charge of +1 isn't counted, since a carrier is bound less than in r²SCAN with its self-interaction taken out. If it is counted, then by HSE06's own states, at +2, +1 and 0, the metastable (+2/+1) lies 0.19 eV below the conduction-band bottom.", "HSE06 often makes so wide a gap too narrow, by a few tenths of an eV or, in the widest, by over 2 eV, so levels may lie further from one edge or both than is given, and one just inside the true gap may be missed."]}, "run_times": {"this_property": ["Our DFT code, r²SCAN single point (4 atoms, 245 k-points): 5 s on 4 vCPUs (AMD EPYC).", "Our DFT code, HSE06 single point (4 atoms, 245 k-points): 9 s on 16 vCPUs (AMD EPYC).", "Our DFT code, r²SCAN single point with band energies (4 atoms, 486 k-points, bands at 4 k-points): 3 s on 4 vCPUs (AMD EPYC).", "Our DFT code, r²SCAN DFPT Γ-point phonons, permittivity and Born charges with their ground state (4 atoms, 486 k-points, 486-point k-mesh for the density and further k-points of its own for the field's response): 17 s on 4 vCPUs (AMD EPYC).", "pydefect, finite-size charge corrections, 19 runs: 2 to 3 s each on 4 vCPUs, summing to 42 s.", "Its runs, timed or not, include those on the perfect crystal, and the semilocal search for the defect's structures."]}}